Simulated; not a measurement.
{"formula": "V2CoRh", "space_group": "P4/mmm", "property": "altermagnetism and spin splitting", "method": {"name": "r²SCAN", "program": "dft", "known_error": "Its classing of a given order agreed with a second analysis for all 137 antiferromagnets in our tests, so it is as sure as the calculated order and structure."}, "notes": ["In the calculated order, spins are opposed in all of the Co–Co pairs at 3.53 Å and in none at 3.77 Å. The real crystal's pattern can be another.", "The remaining notes are on the crystal's structure and ground state.", "r²SCAN puts the magnetic metals Cr, Fe and Co too low in energy beside many of their compounds, so one that has been made can seem unstable, most of all where that element is among its competing phases.", "r²SCAN can give a metal moments that are too large, or that the real one lacks, and can choose the wrong order."], "structure": {"cell": {"a": 3.774, "c": 3.535}, "sites": [["V", "2e", 0, 0.5, 0.5], ["Co", "1a", 0, 0, 0], ["Rh", "1c", 0.5, 0.5, 0]], "relaxed_in": "r²SCAN", "starting_structure": "a calculated one from the Alexandria database"}, "values": {"is_altermagnet": false, "largest_spin_moment_within_a_sphere_μB": 1.18}, "ground_state": {"method": "r²SCAN", "program": "dft", "energy_above_hull_meV_per_atom": 87, "magnetic_order": "antiferromagnetic"}, "notes_on_the_results": {"notes": ["It isn't an altermagnet, since a translation takes one spin's atoms to the other's, which makes the two spins' bands the same at every k-point. None of the orders that were searched is one."]}}